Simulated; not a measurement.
{"formula": "TiOsP", "space_group": "P-62m", "property": "electric field gradients and quadrupole couplings", "method": {"name": "r²SCAN", "program": "dft", "known_error": "These runs use's own PAW data, which differ from the ground state's."}, "notes": ["The gradients are for atoms at rest. Vzz is the tensor's principal value of largest size. A coupling is the size of eQVzz/h, for the isotope's tabulated quadrupole moment Q (Stone, IAEA, INDC(NDS)-0833, 2021). A site's number counts its element's sites in the structure's order.", "Spin–orbit coupling is left out, which can move the gradients at and beside Os. In our tests it moved some heavy elements' by next to nothing, and Bi's in Bi₂Se₃ by over half.", "We haven't compared a gradient at Os with measurement, so the known error doesn't cover it.", "The remaining notes are on the crystal's structure and ground state.", "A real form can lie above another if it is made at high pressure or temperature. DFT can also misrank two forms, as r²SCAN puts rutile above anatase, and hcp Co above bcc."], "caution": "Some of these results are doubtful; see the notes after them.", "values": {"sites": {"Ti": {"Vzz_1e21_V_per_m2": -2.46, "asymmetry": 0.62, "isotope": "49Ti", "quadrupole_coupling_size_MHz": 14.7, "highest_NQR_line_MHz": 3.02}, "Os": {"Vzz_1e21_V_per_m2": 3.17, "asymmetry": 0.34, "Vzz_axis": "along c", "isotope": "189Os", "quadrupole_coupling_size_MHz": 66.0, "highest_NQR_line_MHz": 33.6}, "P1": {"Vzz_1e21_V_per_m2": -1.27, "asymmetry": 0.0}, "P2": {"Vzz_1e21_V_per_m2": 0.18, "asymmetry": 0.0}}}, "structure": {"cell": {"a": 6.231, "c": 3.702}, "sites": [["Ti", "3f", 0.417, 0, 0], ["Os", "3g", 0.7473, 0, 0.5], ["P", "1a", 0, 0, 0], ["P", "2d", "1/3", "2/3", 0.5]], "relaxed_in": "r²SCAN", "starting_structure": "a calculated one from the Materials Project"}, "ground_state": {"method": "r²SCAN", "program": "dft", "energy_above_hull_meV_per_atom": 19, "magnetic_order": "none"}, "notes_on_the_results": {"notes": ["By Löwdin's projections in the DFT code, Os's d orbitals hold 7.24 electrons, and dxy + dx²−y² − (dxz + dyz)/2 − dz² is −0.20, with z along the axis of Vzz. These counts move charge from anions to cations, so they compare only between sites with like neighbours, and to about 0.03 electron. A positive imbalance makes Vzz more positive, but uneven p orbitals, which aren't counted, often outweigh it.", "At Ti, P1 and P2, a coarser mesh of k-points may change the gradient by up to a quarter, or by 0.04 × 10²¹ V/m² where it is small.", "The remaining notes are on the crystal's structure and ground state.", "The crystal lies 19 meV per atom above another structure of this formula, one built by analogy with a form of TiFeP, in space group Pnma."]}, "run_times": {"this_property": ["r²SCAN single point with electric field gradients (9 atoms, 3,718 k-points): 2.2 min on 4 vCPUs (Intel Xeon).", "r²SCAN single point with electric field gradients on a coarser k-mesh as a check (9 atoms, 1,700 k-points): 40 s on 4 vCPUs (Intel Xeon).", "r²SCAN single point (9 atoms, 832 k-points): 32 s on 4 vCPUs (AMD EPYC).", "Together these used 14 vCPU-minutes."]}}